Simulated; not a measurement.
{"formula": "YPS", "space_group": "Pnma", "property": "pair of antisites", "of": {"defect": "P and S on each other's sites", "charge": 0}, "method": {"name": "r²SCAN supercell, relaxed in a fixed cell", "program": "dft", "known_error": "It wasn't checked against measurement; in our tests larger cells changed it by up to 0.52 eV, and may change it by more where the two atoms aren't neighbours or leave their sites."}, "notes": ["Two nearby atoms of unlike elements, from among P and S, were exchanged in a supercell of 96 atoms that repeats every 10.8 Å, and all atoms were relaxed in the fixed cell.", "Only the neutral defect was calculated, though in a crystal with a gap a charged one may cost less.", "An element's sites are numbered in the order in which the structure lists them."], "structure": {"cell": {"a": 5.378, "b": 5.335, "c": 16.744}, "sites": [["Y", "4c", 0.0124, 0.25, 0.147], ["Y", "4c", 0.4855, 0.25, 0.8619], ["P", "8d", 0.2043, 0.5386, 0.9972], ["S", "4c", 0.0089, 0.25, 0.3162], ["S", "4c", 0.4867, 0.25, 0.6888]], "relaxed_in": "r²SCAN", "starting_structure": "a calculated one from the Materials Project"}, "values": {"energy_to_exchange_two_nearby_atoms_eV": 2.64}, "ground_state": {"method": "r²SCAN", "program": "dft", "energy_above_hull_meV_per_atom": 0, "magnetic_order": "none"}, "notes_on_the_results": {"notes": ["The cheapest pair is P–S2 (3.67 Å), whose exchange takes 2.64 eV.", "The mean distance to the atoms that were nearest to each site goes from 2.25 to 2.24 Å with S on P's site (2 P) and from 2.81 to 2.78 Å with P on S2's site (5 Y).", "The crystal's gap in r²SCAN is 0.52 eV, and the swap leaves no level deep in it, and no free electrons or holes.", "A learned potential (PET-OMat) gave DFT its first guesses, and found no other low minimum by pushing the atoms around this pair, leaving aside any in which it goes back. Also relaxed: P–S1 (3.58 Å), 0.01 eV higher; P–S1 (3.85 Å), 0.02 eV higher; P–S2 (3.55 Å), 0.02 eV higher. The relaxation kept any symmetry that the pair has, which may be all that stops its atoms from going back.", "The remaining notes are on the crystal's structure and ground state.", "At its size, the gap in r²SCAN is typically 20 to 40% too narrow, by our tests, and can be under half the real one."]}, "run_times": {"this_property": ["The learned potential PET-OMat, relaxations of a supercell with an antisite pair (96 atoms, 4 defect positions): 21 s on 16 vCPUs (Intel Xeon).", "r²SCAN relaxation in a fixed cell, 5 runs (96 atoms, 12 k-points): from 91 s to 1.7 min (both of those: 5 steps) on 16 vCPUs (AMD EPYC), summing to 8.0 min.", "r²SCAN single point, 13 runs: from 11 s (24 atoms, 96 k-points) to 2.8 min (96 atoms, 12 k-points, spin-polarised) on 16 vCPUs, summing to 29 min.", "r²SCAN single point (24 atoms, 48 k-points): 24 s on 4 vCPUs (AMD EPYC).", "Together these used 9.9 vCPU-hours.", "Its runs, timed or not, include those on the perfect crystal."]}}